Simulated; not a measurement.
{"formula": "BaZr2N3", "space_group": "Immm", "property": "plasma frequency and Fermi velocity", "method": {"name": "r²SCAN", "program": "The DFT code and BoltzTraP2 26.3.1", "known_error": "In our tests on 28 metals, its plasma frequencies missed the measured ones by 13% in the median and were mostly too high, most of all in the magnets Fe and FeSn, at 1.7 and 2.6 times the measured."}, "notes": ["BoltzTraP2 interpolated the bands from 408 irreducible k-points. The sums over the Fermi surface are at 300 K, without spin–orbit coupling. The plasma frequency is Drude's, unscreened. All electrons are taken to have one mean free path λ, which isn't calculated. Correlations that make electrons heavier are left out."], "values": {"plasma_frequency_eV": 3.13, "rms_fermi_velocity_1e5_m_per_s": 4.59, "resistivity_times_mean_free_path_1e-16_ohm_m2": 24.4, "lowest_plasma_frequency_eV": 2.59, "highest_plasma_frequency_eV": 3.38, "resistivity_times_mean_free_path_along_best_axis_1e-16_ohm_m2": 20.1, "resistivity_times_mean_free_path_along_worst_axis_1e-16_ohm_m2": 33.5}, "structure": {"cell": {"a": 3.746, "b": 4.507, "c": 11.252}, "sites": [["Ba", "2a", 0, 0, 0], ["Zr", "4i", 0, 0, 0.3135], ["N", "2c", 0.5, 0.5, 0], ["N", "4j", 0.5, 0, 0.2131]], "relaxed_in": "r²SCAN", "starting_structure": "a calculated one from the Alexandria database"}, "ground_state": {"method": "r²SCAN", "program": "dft", "energy_above_hull_meV_per_atom": 46, "magnetic_order": "none"}, "notes_on_the_results": {"notes": ["The plasma frequency is 3.38 eV along a, 3.34 along b and 2.59 along c, with a root mean square of 3.13. On their own k-mesh, these sums have 0.28 states per eV and atom at the Fermi level.", "The resistivity times λ is 20.1 × 10⁻¹⁶ Ω m² along a, 23.2 along b and 33.5 along c, with a harmonic mean of 24.4."]}, "run_times": {"this_property": ["r²SCAN single point with band energies, 2 runs (6 atoms, 480 k-points): 13 s (bands at 149 k-points) and 22 s (bands at 320 k-points) on 4 vCPUs (AMD EPYC).", "r²SCAN single point with band energies (6 atoms, 480 k-points, bands at 408 k-points): 7 s on 16 vCPUs (AMD EPYC).", "BoltzTraP2, band interpolation and Boltzmann transport, 2 runs (6 atoms, 3 bands): 3 s (149 irreducible k-points) and 4 s (408 irreducible k-points) on 4 vCPUs (AMD EPYC).", "Together these used 4.7 vCPU-minutes."]}}